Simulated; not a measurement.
{"formula": "Sc6Ge5", "space_group": "Ibam", "property": "relaxed structure and formation energy", "method": {"name": "r²SCAN", "program": "dft", "known_error": "On alloys and other crystals with few anions or none in our tests, it missed measured formation enthalpies by 0.05 eV per atom and volumes by 1.5% on average. Its competing phases and elements may have used one too. Put on one zero, their energies agreed within 0.13 meV per atom in nine of ten, but about one magnetic run in fifty ended in another state."}, "notes": ["A learned potential took the relaxation's first steps, and DFT finished it. No distortion of lower symmetry was looked for, except any that an order of spins or orbitals brings, so the crystal may be unstable against one.", "The hull is built from a list of measured and predicted phases of these elements, in the same method. Most of those were relaxed by a learned potential and then loosely by DFT, which in a few left the potential's cell as it was.", "In our tests the cohesive energies of 22 transition metals missed by 0.4 eV per atom on average, and a compound carries its elements' errors in proportion.", "The states at the Fermi level are averaged over about 0.1 eV.", "A label such as Sc1 counts that element's sites, in the structure's order.", "The formation energy is relative to hcp Sc (ferromagnetic in r²SCAN, unlike the real metal; the moments lower it by about 40 meV per atom) and diamond Ge.", "Our list of phases has no other structure of this formula, so none was compared."], "structure": {"cell": {"a": 8.247, "b": 17.974, "c": 5.853}, "sites": [["Sc", "8g", 0, 0.3037, 0.25], ["Sc", "8j", 0.1164, 0.139, 0], ["Sc", "8j", 0.2318, 0.4434, 0], ["Ge", "4a", 0, 0, 0.25], ["Ge", "8j", 0.0949, 0.5777, 0], ["Ge", "8j", 0.1939, 0.7959, 0]], "relaxed_in": "r²SCAN", "before_relaxation": {"source": "a guess, made by putting other elements into another crystal's structure, and relaxing or resizing it with learned potentials", "space_group": "Ibam", "cell": {"a": 8.221, "b": 18.041, "c": 5.839}, "sites": [["Sc", "8g", 0, 0.3036, 0.25], ["Sc", "8j", 0.1151, 0.1384, 0], ["Sc", "8j", 0.2284, 0.4442, 0], ["Ge", "4a", 0, 0, 0.25], ["Ge", "8j", 0.0989, 0.5792, 0], ["Ge", "8j", 0.1915, 0.7977, 0]]}}, "values": {"formation_energy_eV_per_atom": -0.887, "energy_above_hull_meV_per_atom": 34, "cohesive_energy_eV_per_atom": 4.85, "band_gap_eV": 0.0, "states_at_fermi_level_per_eV_per_atom": 0.5, "unenhanced_sommerfeld_coefficient_mJ_per_K2_per_mol_of_atoms": 1.18, "density_g_per_cm3": 4.85, "volume_Å3_per_atom": 19.72, "magnetic_order": "none", "dimensions_of_bonding": 3, "is_polar": false, "nearest_neighbours_Å": {"Sc–Ge": 2.62}, "neighbours": {"Sc1": "6 Ge (2 at 2.70, 2 at 2.81 and 2 at 2.92 Å) and 8 Sc (2 at 2.93 and 6 at 3.44 to 3.63 Å)", "Sc2": "7 Ge at 2.62 to 3.22 Å and 10 Sc at 3.44 to 3.73 Å", "Sc3": "7 Ge at 2.67 to 3.16 Å and 7 Sc at 3.48 to 3.56 Å", "Ge1": "8 Sc (4 at 2.84 and 4 at 3.05 Å) and 2 Ge at 2.93 Å", "Ge2": "7 Sc (5 at 2.62 to 2.72 and 2 at 3.16 Å)", "Ge3": "9 Sc at 2.72 to 3.22 Å"}, "lowest_mixture_of_other_formulas": [{"formula": "Sc5Ge4", "space_group": "Pnma", "share_of_atoms": 0.818, "formation_energy_eV_per_atom": -0.927, "structure_is_from": "the Materials Project"}, {"formula": "ScGe", "space_group": "Cmcm", "share_of_atoms": 0.182, "formation_energy_eV_per_atom": -0.895, "structure_is_from": "the Materials Project"}], "energy_above_that_mixture_meV_per_atom": 34}, "notes_on_the_results": {"notes": ["The relaxed crystal is itself among the listed phases, one built by analogy with a form of Sc₆Sn₅.", "No lower state came from starting with parallel spins."]}, "run_times": {"relaxation_and_ground_state": ["The learned potential PET-MAD, first guess at the structure, which DFT may not use (22 atoms): 16 s on 4 vCPUs (Intel Xeon).", "r²SCAN single point, 2 runs (22 atoms): 25 s (72 k-points, light settings) and 50 s (24 k-points, spin-polarised) on 4 vCPUs (AMD EPYC).", "r²SCAN single point, 3 runs (22 atoms): from 16 s to 18 s (both of those: 72 k-points, spin-polarised, light settings) on 16 vCPUs (AMD EPYC), summing to 51 s.", "r²SCAN relaxation (22 atoms, 96 k-points, 5 steps): 25 s on 16 vCPUs (AMD EPYC).", "r²SCAN single point with band energies (22 atoms, 120 k-points, bands at 108 k-points): 35 s on 16 vCPUs (AMD EPYC).", "Together these used 36 vCPU-minutes."]}}